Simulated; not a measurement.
{"material": "amorphous Hf₅₀Si₄₅Ta₅ oxide", "nominal_atomic_percent": {"Hf": 16.53, "O": 66.94, "Si": 14.88, "Ta": 1.65}, "how_its_cells_were_made": "The learned potential PET-MAD-S 1.6 cooled 6 melts of about 102 atoms (starting temperature 4200 to 4500 K) at 91 to 99 K/ps, with its pressure corrected to DFT's, to 45% of their starting temperature, and then to 300 K in a few ps. VASP, in r²SCAN+rVV10 without spin, then relaxed each glass's atoms and volume at 0 K. Springs kept the hot anions from pairing. So fast a quench leaves more disorder than a real glass has, and the composition may really crystallise or unmix.", "cell": "Number 2 of 6. One cell's values scatter about the glass's.", "atoms_in_the_cell": {"Hf": 17, "O": 69, "Si": 15, "Ta": 2}, "structure": {"method": "A learned potential's quench, last relaxed in r²SCAN+rVV10 by our DFT code.", "cubic_cell_side_angstrom": 11.149, "positions_angstrom": {"Hf": [[6.7, 4.68, 6.49], [1.74, 5.86, 10.84], [1.85, 8.06, 8.35], [2.21, 1.01, 5.11], [5.76, 1.12, 5.22], [11.12, 6.09, 2.97], [5.13, 6.31, 8.88], [8.39, 10.69, 10.84], [10.62, 2.41, 9.83], [9.15, 9.35, 2.57], [3.62, 6.29, 2.63], [7.09, 1.48, 1.99], [8.29, 10.08, 5.64], [6.53, 4.84, 0.49], [3.23, 0.48, 8.75], [11.15, 8.89, 0.3], [9.26, 8.51, 8.42]], "O": [[1.25, 5.43, 4.31], [9.38, 10.38, 7.29], [6.19, 10.09, 5.74], [7.0, 3.37, 10.43], [10.74, 1.74, 2.81], [5.0, 10.73, 8.43], [9.01, 8.93, 0.52], [6.62, 0.84, 11.05], [8.12, 3.34, 6.78], [0.86, 0.23, 6.4], [8.56, 2.7, 1.77], [9.82, 1.56, 7.9], [1.85, 9.59, 0.5], [4.77, 4.83, 10.52], [10.24, 9.92, 9.76], [8.67, 8.13, 6.48], [10.98, 5.61, 11.05], [1.41, 2.72, 4.6], [6.12, 8.95, 1.74], [5.64, 4.6, 4.68], [8.01, 8.39, 4.09], [8.14, 10.93, 1.72], [3.07, 4.21, 5.85], [7.49, 9.7, 9.22], [2.98, 1.88, 7.17], [2.38, 3.91, 10.39], [5.32, 5.34, 2.19], [4.6, 9.09, 3.89], [3.93, 8.53, 6.37], [5.75, 3.0, 1.56], [10.31, 4.4, 2.62], [2.12, 10.05, 8.39], [5.72, 8.11, 8.31], [1.35, 11.08, 3.76], [9.76, 4.13, 9.36], [0.88, 7.64, 10.09], [9.35, 1.17, 10.55], [6.02, 0.04, 3.28], [4.0, 7.62, 1.2], [6.64, 2.33, 3.87], [1.73, 0.89, 1.45], [4.73, 2.27, 9.65], [3.19, 4.23, 3.2], [10.98, 2.95, 0.53], [3.83, 4.17, 8.26], [4.8, 6.1, 6.81], [8.4, 5.42, 0.26], [5.17, 9.28, 10.55], [7.19, 1.54, 8.57], [10.7, 7.9, 2.06], [1.82, 6.13, 1.67], [3.96, 11.05, 5.56], [10.03, 6.81, 4.47], [0.03, 8.76, 7.74], [7.72, 5.97, 5.46], [10.79, 10.46, 1.75], [6.66, 5.24, 8.37], [9.42, 10.54, 4.18], [5.35, 2.79, 6.57], [7.7, 0.91, 6.12], [3.6, 6.75, 4.5], [9.34, 6.8, 9.31], [4.11, 2.06, 4.27], [3.96, 10.59, 1.82], [0.92, 1.09, 9.08], [3.11, 6.74, 9.44], [3.3, 0.42, 10.65], [2.17, 6.83, 6.84], [6.1, 6.88, 10.93]], "Si": [[9.55, 5.46, 10.26], [2.15, 4.13, 4.5], [6.4, 2.0, 9.91], [0.53, 0.48, 2.47], [4.67, 9.58, 5.43], [8.28, 1.87, 7.37], [5.37, 8.12, 0.52], [3.81, 3.26, 6.91], [2.71, 10.91, 0.82], [8.62, 7.21, 5.09], [5.84, 9.5, 9.08], [5.17, 9.95, 2.64], [3.87, 3.69, 9.82], [10.16, 2.96, 1.91], [3.6, 6.91, 6.09]], "Ta": [[5.08, 3.55, 3.34], [0.01, 10.92, 7.94]]}}, "density": {"method": "The volume that VASP's r²SCAN+rVV10 gave after the learned potential's quench.", "known_error": "It was 4% from the measured density (root mean square) in 45 oxide glasses and dense films.", "g_per_cm3": 5.9}, "thermal_conductivity": {"method": "Calculated by the harmonic theory of Allen and Feldman, in r²SCAN+rVV10 without spin, by our plane-wave PAW DFT code. That relaxed the cell's atoms again at its volume, to 0.003 eV/Å, and found its force constants by perturbation theory, at 500 eV and Γ. They were interpolated to 4×4×4 wavevectors, with the long-ranged forces of the Born charges. A mode's diffusivity sums its couplings to the others by the heat flux, and we gave that sum's delta function a Gaussian's standard deviation of 1.2 meV, which is four spacings of the lower half of the modes. The modes have Bose–Einstein statistics, and the structure is frozen at every temperature. Anharmonicity, the long free paths of sound waves, any electrons' heat and a film's interfaces are left out.", "known_error": "It usually reads low, and it failed its check on films. For about 55 bulk oxide glasses at room temperature, it gave a median 0.8 of the measured value, and 0.65 to 1.1 for eight in ten. About a quarter of those were measured as diffusivities, which we multiplied by our own heat capacities. For 19 oxide and nitride films the median was 0.8 too, but that range was 0.5 to 1.6, and it predicted the changes between one laboratory's films no better than assuming none. In–Zn and In–Ga–Zn oxides read 0.45 to 0.75, and no oxide of Hf or Zr could be checked. Other temperatures are nearly unchecked, and the cold values can be much lower still, as Si₃N₄'s was at 100 K.", "at_300_k_w_per_m_k": 0.601, "along_x_y_and_z_at_300_k_w_per_m_k": [0.566, 0.615, 0.622], "by_temperature_w_per_m_k": {"100 K": 0.312, "150 K": 0.419, "200 K": 0.498, "250 K": 0.556, "300 K": 0.601, "400 K": 0.662, "500 K": 0.699, "600 K": 0.723}}, "dielectric_response": {"method": "Perturbation theory in r²SCAN+rVV10 by our DFT code, on a shifted 2×2×2 mesh, with the ions' part from the harmonic modes at Γ. One soft mode can dominate that part in a cell.", "known_error": "These weren't themselves checked against measurements. In 356 oxide cells both constants were a median 2% above those of a method in VASP, whose static constant erred by about 25% against measured oxides. That one was 1.6 to 1.8 times too high for five of nine films with much La or Zr, and only 0.4 to 0.6 of the four highest measured constants, those of Nb₂O₅, SrTa₂O₆, LaLuO₃ and a bismuth borate.", "electronic_dielectric_constant": 3.24, "static_dielectric_constant": 9.8, "mean_born_charges_e": {"Hf": 4.63, "O": -2.07, "Si": 3.57, "Ta": 5.15}}, "run_times": ["r²SCAN+rVV10 relaxation, perturbation theory with a field and Allen–Feldman sums in our DFT code (103 atoms): 671 s on 16 vCPUs (AMD EPYC)."]}